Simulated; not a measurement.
{"formula": "Mg2Zr2CuAgAu2", "space_group": "P-4m2", "property": "electric field gradients and quadrupole couplings", "method": {"name": "r²SCAN", "program": "dft", "known_error": "In our tests on 74 crystals, 83 quadrupole couplings of various elements lay typically 10% from the measured ones, and within 25% four times in five, though small ones can be far off."}, "notes": ["The gradients are for atoms at rest. Vzz is the tensor's principal value of largest size. A coupling is the size of eQVzz/h, for the isotope's tabulated quadrupole moment Q (Stone, IAEA, INDC(NDS)-0833, 2021). A site's number counts its element's sites in the structure's order. The gradients are calculated with harder PAW data than usual, which can change the gradients at elements other than Au by about a tenth.", "Spin–orbit coupling is left out, which can move the gradients at and beside Au. In our tests it moved some heavy elements' by next to nothing, and Bi's in Bi₂Se₃ by over half."], "caution": "Some of these results are doubtful; see the notes after them.", "structure": {"cell": {"a": 4.669, "c": 6.641}, "sites": [["Mg", "2g", 0, 0.5, 0.2478], ["Zr", "2g", 0, 0.5, 0.7615], ["Cu", "1a", 0, 0, 0], ["Ag", "1c", 0.5, 0.5, 0.5], ["Au", "1b", 0.5, 0.5, 0], ["Au", "1d", 0, 0, 0.5]], "relaxed_in": "r²SCAN", "starting_structure": "a calculated one from the Open Quantum Materials Database"}, "values": {"sites": {"Mg": {"Vzz_1e21_V_per_m2": 0.03}, "Zr": {"Vzz_1e21_V_per_m2": -0.84, "asymmetry": 0.73, "isotope": "91Zr", "quadrupole_coupling_size_MHz": 3.59, "highest_NQR_line_MHz": 0.992}, "Cu": {"Vzz_1e21_V_per_m2": 0.05, "asymmetry": 0.0, "isotope": "63Cu", "quadrupole_coupling_size_MHz": 0.265, "highest_NQR_line_MHz": 0.132}, "Ag": {"Vzz_1e21_V_per_m2": 0.21, "asymmetry": 0.0}}}, "ground_state": {"method": "r²SCAN", "program": "dft", "energy_above_hull_meV_per_atom": 6, "magnetic_order": "none"}, "notes_on_the_results": {"notes": ["At Au1, a coarser mesh of k-points changes the gradient by 5%.", "At Au2, a coarser mesh of k-points changes the gradient by 21%.", "By Löwdin's projections, Au1's d orbitals hold 9.58 electrons, and dxy + dx²−y² − (dxz + dyz)/2 − dz² is 0.00, with z along the axis of Vzz; Au2's d orbitals hold 9.63 electrons, and dxy + dx²−y² − (dxz + dyz)/2 − dz² is 0.00, with z along the axis of Vzz. These counts move charge from anions to cations, so they compare only between sites with like neighbours, and to about 0.03 electron. A positive imbalance makes Vzz more positive, but uneven p orbitals, which aren't counted, often outweigh it.", "At Mg, Zr, Cu and Ag, a coarser mesh of k-points may change the gradient by up to a quarter, or by 0.04 × 10²¹ V/m² where it is small.", "At Mg the asymmetry comes out as 0.74, and 25Mg's coupling and highest NQR line as 0.138 and 0.038 MHz. Only Vzz is given as a value, and it shows only that the gradient is near zero, since in a metal so small a one may be mostly the k-mesh's noise."]}, "run_times": {"this_property": ["r²SCAN single point with electric field gradients (8 atoms, 2,704 k-points, 800 eV cutoff): 61 s on 16 vCPUs (AMD EPYC).", "r²SCAN single point with electric field gradients (8 atoms, 1,280 k-points, 800 eV cutoff): 1.7 min on 4 vCPUs (AMD EPYC).", "r²SCAN single point (8 atoms, 640 k-points): 41 s on 4 vCPUs (AMD EPYC).", "Together these used 26 vCPU-minutes."]}}